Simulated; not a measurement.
{"formula": "ScAlSi2", "space_group": "I-4m2", "property": "relaxed structure and formation energy", "method": {"name": "r²SCAN", "program": "dft", "known_error": "On alloys and other crystals with few anions or none in our tests, it missed measured formation enthalpies by 0.05 eV per atom and volumes by 1.5% on average. Its competing phases and elements may have used any of our builds. Put on one zero, their energies agreed within 0.13 meV per atom in nine of ten, but about one magnetic run in fifty ended in another state."}, "notes": ["A learned potential took the relaxation's first steps, and DFT finished it. No distortion of lower symmetry was looked for, except any that an order of spins or orbitals brings, so the crystal may be unstable against one.", "The hull is built from a list of measured and predicted phases of these elements, in the same method. Most of those were relaxed by a learned potential and then loosely by DFT, which in a few left the potential's cell as it was.", "In our tests the cohesive energies of 22 transition metals missed by 0.4 eV per atom on average, and a compound carries its elements' errors in proportion.", "The states at the Fermi level are averaged over about 0.1 eV.", "A label such as Si1 counts that element's sites, in the structure's order.", "The formation energy is relative to hcp Sc (ferromagnetic in r²SCAN, unlike the real metal; the moments lower that metal by about 40 meV per Sc atom), fcc Al and diamond Si.", "Our list of phases has no other structure of this formula, so none was compared."], "values": {"formation_energy_eV_per_atom": -0.318, "energy_above_hull_meV_per_atom": 148, "cohesive_energy_eV_per_atom": 4.56, "band_gap_eV": 0.0, "states_at_fermi_level_per_eV_per_atom": 0.36, "unenhanced_sommerfeld_coefficient_mJ_per_K2_per_mol_of_atoms": 0.86, "density_g_per_cm3": 3.38, "volume_Å3_per_atom": 15.72, "magnetic_order": "none", "dimensions_of_bonding": 3, "is_polar": false, "nearest_neighbours_Å": {"Al–Si": 2.68, "Sc–Si": 2.68}, "neighbours": {"Sc": "8 Si (4 at 2.68 and 4 at 2.90 Å) and 4 Al at 2.90 Å [cuboctahedron]", "Al": "8 Si (4 at 2.68 and 4 at 2.90 Å) and 4 Sc at 2.90 Å [cuboctahedron]", "Si1": "4 Sc at 2.68 Å, 4 Al at 2.90 Å and 4 Si at 2.90 Å [cuboctahedron]", "Si2": "4 Al at 2.68 Å, 4 Sc at 2.90 Å and 4 Si at 2.90 Å [cuboctahedron]"}, "shortest_distances_of_other_pairs_Å": {"Sc–Sc": 3.79, "Al–Al": 3.79}, "lowest_mixture_of_other_formulas": [{"formula": "Sc2Al3Si2", "space_group": "C2/m", "share_of_atoms": 0.438, "formation_energy_eV_per_atom": -0.537, "structure_is_by_analogy": true}, {"formula": "Sc2AlSi2", "space_group": "P4/mbm", "share_of_atoms": 0.312, "formation_energy_eV_per_atom": -0.739, "structure_is_from": "the Materials Project"}, {"formula": "Si", "share_of_atoms": 0.25}], "energy_above_that_mixture_meV_per_atom": 148}, "structure": {"cell": {"a": 3.787, "c": 8.77}, "sites": [["Sc", "2a", 0, 0, 0], ["Al", "2c", 0, 0.5, 0.25], ["Si", "2b", 0, 0, 0.5], ["Si", "2d", 0, 0.5, 0.75]], "relaxed_in": "r²SCAN", "before_relaxation": {"source": "a calculated one from the Alexandria database", "space_group": "I-4m2", "cell": {"a": 3.82, "c": 8.738}, "sites": [["Sc", "2a", 0, 0, 0], ["Al", "2c", 0, 0.5, 0.25], ["Si", "2b", 0, 0, 0.5], ["Si", "2d", 0, 0.5, 0.75]]}}, "notes_on_the_results": {"notes": ["No lower state came from starting with parallel or opposed spins."]}, "run_times": {"relaxation_and_ground_state": ["The learned potential PET-MAD, first guess at the structure, which DFT may not use (4 atoms): 10 s on 4 vCPUs (Intel Xeon).", "r²SCAN single point, 7 runs: from 5 s (4 atoms, 147 k-points, spin-polarised) to 15 s (8 atoms, 256 k-points, spin-polarised, light settings) on 4 vCPUs (Intel Xeon), summing to 64 s.", "r²SCAN relaxation (4 atoms, 600 k-points, 5 steps): 12 s on 4 vCPUs (Intel Xeon).", "r²SCAN relaxation (4 atoms, 3,888 k-points, 5 steps): 14 s on 16 vCPUs (Intel Xeon).", "r²SCAN single point with band energies (4 atoms, 864 k-points, bands at 278 k-points): 18 s on 4 vCPUs (Intel Xeon).", "Together these used 11 vCPU-minutes."]}}